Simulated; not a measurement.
{"formula": "Sr2MnGaO5", "space_group": "Ima2", "property": "relaxed structure and formation energy", "method": {"name": "r²SCAN+U (U = 1.7 eV on Mn)", "program": "dft", "known_error": "On oxides and halides with a U in our tests, it missed measured formation enthalpies by 0.03 eV per atom and volumes by 1% on average. Its competing phases and elements may have used any of our builds. Put on one zero, their energies agreed within 0.13 meV per atom in nine of ten, but about one magnetic run in fifty ended in another state."}, "notes": ["A learned potential took the relaxation's first steps, and DFT finished it. No distortion of lower symmetry was looked for, except any that an order of spins or orbitals brings, so the crystal may be unstable against one.", "The hull is built from a list of measured and predicted phases of these elements, in the same method. Most of those were relaxed by a learned potential and then loosely by DFT, which in a few left the potential's cell as it was.", "The energies of the metals with a U, and of O₂, F₂ and Cl₂, each have a shift that is fitted to measured formation enthalpies.", "A label such as O1 counts that element's sites, in the structure's order.", "In our tests on oxides, the gap in r²SCAN with a U missed measured ones by 0.5 eV on average, and was about as often too wide as too narrow.", "r²SCAN+U can choose the wrong magnetic order, or give one to a crystal that really has none."], "caution": "Some of these results are doubtful; see the notes after them.", "values": {"formation_energy_eV_per_atom": -2.654, "energy_above_hull_meV_per_atom": 0, "band_gap_eV": 1.49, "gap_is_direct": false, "least_direct_gap_eV": 1.63, "density_g_per_cm3": 5.25, "volume_Å3_per_atom": 13.35, "magnetic_order": "antiferromagnetic", "kind_of_order_is_decided_in_this_method": true, "net_moment_μB_per_formula_unit": 0.0, "dimensions_of_bonding": 3, "is_polar": true, "nearest_neighbours_Å": {"Ga–O": 1.84, "Mn–O": 1.92, "Sr–O": 2.45}, "neighbours": {"Sr": "9 O at 2.45 to 3.11 Å", "Mn": "6 O (4 at 1.92 and 2 at 2.39 Å) [MnO₆ octahedron, uneven bonds, angles 87 to 93°]", "Ga": "4 O (2 at 1.84, 1 at 1.88 and 1 at 1.89 Å) [GaO₄, with angles of 103, 107 and 136°]", "O1": "2 Ga at 1.88 and 1.89 Å (124° apart) and 2 Sr at 2.45 Å", "O2": "2 Mn at 1.92 Å (175° apart) and 4 Sr (2 at 2.64 and 2 at 2.67 Å)", "O3": "1 Ga at 1.84 Å, 1 Mn at 2.39 Å and 4 Sr at 2.51 to 3.11 Å"}, "shortest_distances_of_other_pairs_Å": {"Sr–Mn": 3.23, "Sr–Ga": 3.33, "Ga–Ga": 3.33, "Sr–Sr": 3.67, "Mn–Mn": 3.84}, "lowest_mixture_of_other_formulas": [{"formula": "Sr3Ga4O9", "space_group": "P-1", "share_of_atoms": 0.444, "formation_energy_eV_per_atom": -2.631, "structure_is_from": "the Materials Project"}, {"formula": "Sr2Mn2O5", "space_group": "Pbam", "share_of_atoms": 0.375, "formation_energy_eV_per_atom": -2.611, "structure_is_from": "the Materials Project"}, {"formula": "Sr4Mn2O7", "space_group": "P2_1/c", "share_of_atoms": 0.181, "formation_energy_eV_per_atom": -2.769, "structure_is_by_analogy": true}], "energy_above_that_mixture_meV_per_atom": -6}, "measured": ["Measured at an unlisted temperature: a = 16.124 Å, b = 5.563 Å and c = 5.403 Å (Abakumov et al., Journal of Solid State Chemistry 160, 353, 2001; COD 1525541). The relaxed volume is 0.8% smaller. In the measured cell, the relaxed fractional coordinates put every atom within 0.23 Å of its measured place.", "Measured: volume 13.32 Å³/atom (diffraction).", "Measured: volume 13.46 Å³/atom (diffraction).", "Measured: volume 13.39 Å³/atom (diffraction)."], "structure": {"cell": {"a": 16.329, "b": 5.498, "c": 5.355}, "sites": [["Sr", "8c", 0.1121, 0.0135, 0], ["Mn", "4a", 0, 0, 0.4973], ["Ga", "4b", 0.25, 0.5695, 0.04], ["O", "4b", 0.25, 0.6222, 0.3882], ["O", "8c", 0.0049, 0.7484, 0.2483], ["O", "8c", 0.1457, 0.0422, 0.4804]], "relaxed_in": "r²SCAN+U (U = 1.7 eV on Mn)", "before_relaxation": {"source": "a calculated one from the Materials Project", "space_group": "C2", "cell": {"a": 17.054, "b": 5.471, "c": 5.643, "beta": 109.17}, "sites": [["Sr", "4c", 0.1115, 0, 0.0925], ["Sr", "4c", 0.1112, 0.5013, 0.6262], ["Mn", "2a", 0, 0.5047, 0], ["Mn", "2b", 0, 0.0048, 0.5], ["Ga", "4c", 0.2482, 0.9656, 0.678], ["O", "4c", 0.0071, 0.2531, 0.2552], ["O", "4c", 0.0073, 0.7538, 0.26], ["O", "4c", 0.1406, 0.0215, 0.6834], ["O", "4c", 0.1484, 0.5291, 0.092], ["O", "4c", 0.2497, 0.1214, 0.3781]]}}, "notes_on_the_results": {"notes": ["The crystal's relaxation began in space group C2 with 18 atoms in the primitive cell, and ended within 0.03 Å of the higher symmetry of space group Ima2.", "Through its 9 O, Sr shares faces with 5 Sr and 4 Mn, edges with 2 Ga, and corners with 9 Sr and 2 Ga. Through its 6 O, Mn shares faces with 8 Sr, and corners with 4 Mn (Mn–O–Mn 175°) and 2 Ga. Through its 4 O, Ga shares edges with 4 Sr, and corners with 4 Sr, 2 Mn and 2 Ga (Ga–O–Ga 124°).", "The formation energy is relative to fcc Sr (ferromagnetic in r²SCAN, unlike the real metal; the moments lower that metal by about 8 meV per Sr atom), Mn's fitted energy, α-Ga and O₂'s fitted energy.", "Another structure of this formula, one from the Materials Project in space group Fmmm, lies 22 meV per atom above the crystal.", "The relaxed crystal is itself among the listed phases, and the Materials Project or the COD lists a sample in its space group.", "Against the structure on which the magnetic orders were first compared, the lowest one's relaxation strains the crystal by up to 2.2% and shifts atoms by up to 0.06 Å.", "Occupations of the d shells' natural orbitals, out of 1 for each spin, with U = 1.7 eV on Mn: Mn, majority 1.00, 0.99 × 2, 0.98, 0.43 and minority 0.25, 0.13, 0.12, 0.09 × 2.", "The electrons with a U may settle in several states, and this is the lowest that a search found in this cell.", "The band gap is indirect, from the zone-boundary point k = (0.5, 0.5, 0) to Γ. The least direct gap lies at Γ. Here k is in the reciprocal axes of the conventional cell."]}, "run_times": {"relaxation_and_ground_state": ["The learned potential PET-OMat, first guess at the structure, which DFT may not use (18 atoms): 10 s on 4 vCPUs (Intel Xeon).", "r²SCAN+U single point, 4 runs (18 atoms, spin-polarised): from 16 s (24 k-points, light settings) to 26 s (36 k-points) on 4 vCPUs (AMD EPYC), summing to 82 s.", "r²SCAN+U single point, 13 runs (spin-polarised): from 17 s (18 atoms, 120 k-points, light settings) to 55 s (18 atoms, 392 k-points) on 16 vCPUs (AMD EPYC), summing to 7.1 min.", "r²SCAN+U search for the lowest filling of the orbitals, 2 runs (18 atoms, 9 k-points, spin-polarised, light settings): 14 to 20 s each on 4 vCPUs (AMD EPYC).", "r²SCAN+U relaxation, 2 runs (18 atoms, spin-polarised): 24 s (36 k-points, 6 steps) and 59 s (147 k-points, 7 steps) on 16 vCPUs (AMD EPYC).", "r²SCAN+U single point with band energies, 2 runs (18 atoms, 147 k-points, spin-polarised): 35 s (bands at 54 k-points) and 51 s (bands at 106 k-points) on 16 vCPUs (AMD EPYC).", "Together these used 2.8 vCPU-hours."]}}